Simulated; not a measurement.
{"formula": "AgPdAsO6", "space_group": "P-31c", "property": "electric field gradients and quadrupole couplings", "method": {"name": "r²SCAN", "program": "dft", "known_error": "In our tests on 74 crystals, none a known magnet or with a U, 83 quadrupole couplings lay typically 10% from the measured ones, but small ones can be far off, and in four salts with nearly degenerate d orbitals Fe's Mössbauer splittings were mostly 1.6 to 3 times too large."}, "notes": ["The gradients are for atoms at rest. Vzz is the tensor's principal value of largest size. A coupling is the size of eQVzz/h, for the isotope's tabulated quadrupole moment Q (Stone, IAEA, INDC(NDS)-0833, 2021).", "The gradients are those of the magnetic state, whose order, uneven filling of the orbitals or slight distortion can give a site a gradient or an asymmetry that the structure's symmetry forbids. Where it makes a site's atoms differ, the largest is given. An NQR line leaves out the hyperfine field of that order, which would split it.", "The remaining notes are on the crystal's structure and ground state.", "r²SCAN can choose the wrong magnetic order, or give one to a crystal that really has none."], "caution": "The crystal's structure or ground state is in some doubt; see the notes after the results.", "values": {"sites": {"Ag": {"Vzz_1e21_V_per_m2": 0.83, "asymmetry": 0.0}, "Pd": {"Vzz_1e21_V_per_m2": null}, "As": {"Vzz_1e21_V_per_m2": 2.6, "asymmetry": 0.0, "Vzz_axis": "along c", "isotope": "75As", "quadrupole_coupling_size_MHz": 19.6, "highest_NQR_line_MHz": 9.79}, "O": {"Vzz_1e21_V_per_m2": -14.4, "asymmetry": 0.1, "isotope": "17O", "quadrupole_coupling_size_MHz": 8.94, "highest_NQR_line_MHz": 2.68}}}, "structure": {"cell": {"a": 5.002, "c": 9.12}, "sites": [["Ag", "2b", 0, 0, 0], ["Pd", "2c", "1/3", "2/3", 0.25], ["As", "2d", "2/3", "1/3", 0.25], ["O", "12i", 0.0197, 0.3772, 0.6353]], "relaxed_in": "r²SCAN", "starting_structure": "a calculated one from the Alexandria database"}, "ground_state": {"method": "r²SCAN", "program": "dft", "energy_above_hull_meV_per_atom": 92, "magnetic_order": "antiferromagnetic", "kind_of_order_is_decided_in_this_method": false}, "notes_on_the_results": {"notes": ["In 10²¹ V/m², Vzz comes out as −5.68 (asymmetry 0.00) at Pd. That isn't given as a value, since it's what is left of large parts that cancel, on which our codes have disagreed.", "By Löwdin's projections, As's p orbital along the axis of Vzz holds 0.64 electrons, and the two across it 0.67 each on average. These counts move charge from anions to cations, so they compare only between sites with like neighbours, and to about 0.03 electron. In our tests an imbalance of under 0.2 electron followed the gradient poorly.", "The remaining notes are on the crystal's structure and ground state.", "The magnetic order is undecided, since the states that were compared may fill their orbitals differently.", "Without a U, the gap in r²SCAN of a compound with moments on an open d shell can be several times too narrow."]}, "run_times": {"this_property": ["r²SCAN single point with electric field gradients (18 atoms, 256 k-points, spin-polarised): 29 s on 16 vCPUs (AMD EPYC).", "r²SCAN single point (18 atoms, 256 k-points, spin-polarised): 31 s on 16 vCPUs (AMD EPYC).", "Together these used 16 vCPU-minutes."]}}